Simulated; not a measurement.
{"formula": "Ca2MnPd3Sb4", "space_group": "P-4m2", "property": "orbital make-up of the electronic states", "method": {"name": "r²SCAN, with Löwdin's projections of the states", "program": "our DFT code", "known_error": "In our tests on 61 crystals, our DFT code and VASP agreed within 0.05 eV on a centre and 1 point on a share nine times in ten, but another choice of orbitals often changes a share by 10 to 60% of itself, and typically moves a centre by 0.1 eV, or by 0.3 for an early metal's d and 0.7 for a metal's p."}, "notes": ["Our DFT code projects the states on free atoms' orbitals, made orthogonal by Löwdin's method, and our own script averages over energy, so counts and shares are approximate.", "A shell's centre is the mean energy of the middle 80% of its filled states, over all its element's atoms, and its marks are the means around their 10% and 90% points. Its count includes its share of the bonds, so a formally empty shell has one too.", "Energies are from the Fermi level, and states are counted down to −12 eV, or −17 for Sb 5s and Sb 5p. A shell may have gaps between its marks, so its centre is a mean and needn't be a level. Weight in a distant band can pull a mark far out, and the centre too.", "Densities of states are of both spins, and are converged to about 5%, except beside narrow peaks and in dips. Those at the Fermi level are averaged over about 0.1 eV, so beside a steep edge they take in its tail.", "The rest of the states lies in shells that aren't named, such as most elements' outer s, or in no orbital, as between the atoms. Most metals' empty p shells aren't projected on, so their neighbours' counts and shares take in part of that weight.", "The empty d shell of Ca is projected on for the shares, and not for the counts.", "The d shell of Ca is wide enough to take in part of the neighbours' states, so its weight at the Fermi level can be too high.", "These states are calculated without spin–orbit coupling, which would split Sb 5p.", "The remaining notes are on the crystal's structure and ground state.", "r²SCAN can give a metal moments that are too large, or that the real one lacks, and can choose the wrong order."], "structure": {"cell": {"a": 4.445, "c": 11.522}, "sites": [["Ca", "2g", 0, 0.5, 0.2436], ["Mn", "1a", 0, 0, 0], ["Pd", "1b", 0.5, 0.5, 0], ["Pd", "2g", 0, 0.5, 0.6356], ["Sb", "1c", 0.5, 0.5, 0.5], ["Sb", "1d", 0, 0, 0.5], ["Sb", "2g", 0, 0.5, 0.8629]], "relaxed_in": "r²SCAN", "starting_structure": "a calculated one from the Alexandria database"}, "values": {"filled_shells": {"Mn 3d": {"electrons_per_atom": 5.5, "centre_eV": -3.36, "lower_mark_eV": -4.5, "upper_mark_eV": -1.4}, "Pd 4d": {"electrons_per_atom": 9.4, "centre_eV": -3.28, "lower_mark_eV": -4.8, "upper_mark_eV": -1.6}, "Sb 5s": {"electrons_per_atom": 1.7, "centre_eV": -9.68, "lower_mark_eV": -11.5, "upper_mark_eV": -3.6}, "Sb 5p": {"electrons_per_atom": 3.9, "centre_eV": -3.34, "lower_mark_eV": -5.9, "upper_mark_eV": -0.7}}, "states_at_the_fermi_level_per_eV_per_atom": 0.38, "mean_states_per_eV_per_atom_in_ranges_from_the_fermi_level": {"−1.5 to 0 eV": 0.55, "−0.3 to 0 eV": 0.42, "0 to 0.3 eV": 0.27, "0 to 1.5 eV": 0.34}, "shares_at_the_fermi_level_percent": {"Sb 5p": 44, "Pd 4d": 24, "Mn 3d": 10, "Ca 3d": 9, "Sb 5s": 5, "the rest": 8}, "states_at_the_fermi_level_per_eV_per_atom_of_its_element": {"Ca 3d": 0.17, "Mn 3d": 0.39, "Pd 4d": 0.3, "Sb 5s": 0.047, "Sb 5p": 0.41}}, "ground_state": {"method": "r²SCAN", "program": "our DFT code", "energy_above_hull_meV_per_atom": 48, "magnetic_order": "ferromagnetic"}, "notes_on_the_results": {"notes": ["Within 1.5 eV of the Fermi level the density of states, per eV and atom and averaged over about 0.1 eV, is highest (0.73) at −1.45 eV. Within 1.5 eV of the Fermi level it is lowest (0.22) at +0.60 eV."]}, "run_times": {"this_property": ["Our DFT code, r²SCAN single point with density of states, 2 runs (10 atoms, 192 k-points, 1,350-point k-mesh for the density of states, spin-polarised): 77 to 88 s each on 16 vCPUs (AMD EPYC).", "Of these, the runs added for the analysis of the shells (methods run: r²SCAN) used 21 vCPU-minutes.", "Of these, the runs added for the analysis of the Fermi level (methods run: r²SCAN) used 23 vCPU-minutes.", "A calculation may also rest on runs that weren't added for it."]}}